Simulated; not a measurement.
{"formula": "GaNbF6", "space_group": "R-3", "property": "elastic stiffness", "method": {"name": "r²SCAN, from the stresses under strains of about 1% with the atoms relaxed, at 0 K", "program": "dft", "known_error": "In our tests of r²SCAN on semiconductors and insulators without moments, the bulk modulus was typically 6% from the measured one (167 crystals), and the shear modulus 4%, mostly too high (57)."}, "notes": ["The constants are the independent ones, in Voigt's notation, with x along a and y in the plane of a and b.", "The first three moduli are a polycrystal's, as Hill's means of Reuss's and Voigt's bounds, and they give the sound speeds and the Debye temperature. The hydrostatic bulk modulus is a single crystal's, in the limit of zero pressure. The minimum conductivity is Cahill's estimate of what vibrations alone would carry in the same solid fully disordered, at high temperature, and isn't the crystal's.", "An elastically stable crystal can still have unstable vibrations.", "The remaining notes are on the crystal's structure and ground state.", "The gap of a halide in r²SCAN is typically 25 to 35% too narrow, by our tests."], "caution": "Some of these results are doubtful; see the notes after them.", "values": {"bulk_modulus_GPa": 8.8, "shear_modulus_GPa": 3.4, "young_modulus_GPa": 9.1, "poisson_ratio": 0.33, "elastically_stable": true, "elastic_constants_GPa": {"C11": 12.7, "C12": 3.5, "C13": 8.4, "C33": 19.1, "C44": 6.3, "C14": -3.3, "C15": -3.0}, "density_g_per_cm3": 3.27, "hydrostatic_bulk_modulus_GPa": 8.2, "bulk_modulus_bounds_GPa": [8.2, 9.5], "shear_modulus_bounds_GPa": [1.8, 5.1], "universal_anisotropy_index": 9.2, "bulk_over_shear_modulus": 2.57, "young_moduli_along_x_y_z_GPa": [4.3, 4.3, 10.4], "linear_compressibilities_along_x_y_z_per_TPa": [63.6, 63.6, -3.57], "longitudinal_sound_speed_km_per_s": 2.02, "transverse_sound_speed_km_per_s": 1.02, "mean_sound_speed_km_per_s": 1.15, "debye_temperature_K": 131, "minimum_lattice_thermal_conductivity_W_per_m_K": 0.34}, "structure": {"cell": {"a": 5.301, "c": 17.338}, "sites": [["Ga", "3a", 0, 0, 0], ["Nb", "3b", 0, 0, 0.5], ["F", "18f", -0.0034, 0.2902, 0.5643]], "relaxed_in": "r²SCAN", "starting_structure": "a calculated one, made by putting other elements into a structure from the Materials Project or the Crystallography Open Database and relaxing it with the learned potential PET-OMat"}, "ground_state": {"method": "r²SCAN", "program": "dft", "energy_above_hull_meV_per_atom": 74, "magnetic_order": "none"}, "notes_on_the_results": {"notes": ["The crystal is so anisotropic that its polycrystal's shear modulus, and what follows from that, is only a rough guide."]}, "run_times": {"this_property": ["r²SCAN relaxation in a fixed cell for the elastic constants, 5 runs (8 atoms, 196 k-points): from 7 s (1 step) to 19 s (4 steps) on 16 vCPUs (AMD EPYC), summing to 68 s."]}}